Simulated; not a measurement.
{"formula": "FeCoRuAl", "space_group": "F-43m", "property": "magnetic ground state among collinear orders", "method": {"name": "r²SCAN", "program": "dft", "known_error": "On metals of V to Ni other than oxides and halides in our tests, it told rightly whether a magnet has a net moment or is an antiferromagnet in 82 of 96, made strong magnets' net moments 14% too large on average, and gave moments to 13 of 22 that have no magnetic order. Its competing phases and elements may have used any of our builds. Put on one zero, their energies agreed within 0.13 meV per atom in nine of ten, but about one magnetic run in fifty ended in another state."}, "notes": ["The moments are spins alone, and a site's is that within a sphere whose radius is about 0.4 of its atom's shortest bond.", "Moments that are too large can reverse the polarisation's sign, as they do in iron.", "r²SCAN puts the magnetic metals Cr, Fe and Co too low in energy beside many of their compounds, so one that has been made can seem unstable, most of all where that element is among its competing phases.", "In our tests r²SCAN made most magnetic metals' net moments too large, a few by over half. A weak moment can be several times too large, and even a large one may not be real."], "caution": "Some of these results are doubtful; see the notes after them.", "values": {"magnetic_order": "ferromagnetic", "kind_of_order_is_decided_in_this_method": true, "net_moment_μB_per_formula_unit": 4.72, "magnetisation_T": 1.11, "site_moments_μB": {"Fe": 3.05, "Co": 1.54, "Ru": 0.51, "Al": -0.06}, "spin_polarisation_at_fermi_level_percent": -37, "list_of_orders": [{"order": "parallel spins", "energy_meV_per_magnetic_atom": 0}, {"order": "spins opposed in 1/4 of the Co–Fe pairs at 2.53 Å, half of the Co–Co pairs at 4.12 Å and 3/4 of the Co–Fe pairs at 4.84 Å", "energy_meV_per_magnetic_atom": 70}, {"order": "spins opposed in 1/4 of the Co–Fe pairs at 2.53 Å, half of the Co–Co pairs at 4.12 Å and 7/12 of the Co–Fe pairs at 4.84 Å", "energy_meV_per_magnetic_atom": 95}]}, "structure": {"cell": {"a": 5.831}, "sites": [["Fe", "4a", 0, 0, 0], ["Co", "4c", 0.25, 0.25, 0.25], ["Ru", "4d", 0.75, 0.75, 0.75], ["Al", "4b", 0.5, 0.5, 0.5]], "relaxed_in": "r²SCAN", "starting_structure": "a calculated one from the Open Quantum Materials Database"}, "ground_state": {"method": "r²SCAN", "program": "dft", "energy_above_hull_meV_per_atom": 103}, "notes_on_the_results": {"notes": ["By their coarse meshes of k-points, the list's energies can be several meV off.", "The polarisation is averaged over about 0.1 eV, and is negative since it favours the minority spin.", "This is the lowest state found from 11 collinear starts. The list's distances and energies, per Fe or Co atom, are from rougher runs with fewer k-points, on the structure relaxed from parallel spins. With the two compared states relaxed and with the full k-points, the best other state lies 64 meV per Fe or Co atom higher. The list leaves out further states, from +96 up."]}}